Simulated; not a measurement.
{"formula": "UH4I5", "space_group": "I4", "property": "electric field gradients and quadrupole couplings", "method": {"name": "r²SCAN+rVV10", "program": "dft", "known_error": "In our tests on 74 crystals, none a known magnet or with a U, 83 quadrupole couplings lay typically 10% from the measured ones, but small ones can be far off, and in four salts with nearly degenerate d orbitals Fe's Mössbauer splittings were mostly 1.6 to 3 times too large."}, "notes": ["The gradients are for atoms at rest. Vzz is the tensor's principal value of largest size. A coupling is the size of eQVzz/h, for the isotope's tabulated quadrupole moment Q (Stone, IAEA, INDC(NDS)-0833, 2021). A site's number counts its element's sites in the structure's order.", "Spin–orbit coupling is left out, which can move the gradients at and beside U and I. In our tests it moved some heavy elements' by next to nothing, and Bi's in Bi₂Se₃ by over half.", "The gradients are those of the magnetic state, whose order, uneven filling of the orbitals or slight distortion can give a site a gradient or an asymmetry that the structure's symmetry forbids. Where it makes a site's atoms differ, the largest is given. An NQR line leaves out the hyperfine field of that order, which would split it.", "Our tests had no ²H.", "The remaining notes are on the crystal's structure and ground state.", "A partly filled 5f shell has several states in r²SCAN, and a calculation can end in one that is up to 0.1 eV per atom above the lowest, with another gap and another ranking of the magnetic orders.", "The ground state's moments on uranium are the spins alone, without the orbital moments that spin–orbit coupling brings. The real moments on uranium, and their order, may be quite different, or they may vanish.", "r²SCAN puts the filled 5f levels of uranium too high and the empty ones too low, so the real gap may be much wider than r²SCAN's, as it was by 1.5 to 2 eV in our tests of three dioxides.", "r²SCAN+rVV10 can choose the wrong magnetic order, or give one to a crystal that really has none."], "caution": "Some of these results are doubtful; see the notes after them.", "values": {"sites": {"U": {"Vzz_1e21_V_per_m2": null}, "H": {"Vzz_1e21_V_per_m2": 3.26, "asymmetry": 0.0, "isotope": "2H", "quadrupole_coupling_size_MHz": 0.225, "highest_NQR_line_MHz": 0.169}, "I1": {"Vzz_1e21_V_per_m2": 29.4, "asymmetry": 0.0, "Vzz_axis": "along c (towards a neighbouring U)", "isotope": "127I", "quadrupole_coupling_size_MHz": 489, "highest_NQR_line_MHz": 147}, "I2": {"Vzz_1e21_V_per_m2": 14.8, "asymmetry": 0.82, "Vzz_axis": "at right angles to c (towards a neighbouring U)", "isotope": "127I", "quadrupole_coupling_size_MHz": 246, "highest_NQR_line_MHz": 67.0}}}, "structure": {"cell": {"a": 10.753, "c": 6.085}, "sites": [["U", "2a", 0, 0, 0], ["H", "8c", 0.0118, 0.4675, 0.2479], ["I", "2a", 0, 0, 0.4998], ["I", "8c", 0.1283, 0.2338, 0.9994]], "relaxed_in": "r²SCAN+rVV10", "starting_structure": "a calculated one from the Alexandria database"}, "ground_state": {"method": "r²SCAN+rVV10", "program": "dft", "energy_above_hull_meV_per_atom": 64, "magnetic_order": "antiferromagnetic"}, "notes_on_the_results": {"notes": ["In 10²¹ V/m², Vzz comes out as +37.8 (asymmetry 0.00) at U. That isn't given as a value, since the f shell may be partly filled, and this calculation can't be relied on for which of its orbitals are filled.", "By Löwdin's projections, I1's p orbital along the axis of Vzz holds 1.54 electrons, and the two across it 1.78 each on average; I2's p orbital along the axis of Vzz holds 1.59 electrons, and the two across it 1.75 each on average. These counts move charge from anions to cations, so they compare only between sites with like neighbours, and to about 0.03 electron. In our tests such counts followed large changes of a gradient, but not always those of about 10%.", "Where the asymmetry is near 1, Vzz's sign and axis say little."]}, "run_times": {"this_property": ["r²SCAN+rVV10 single point with electric field gradients (20 atoms, 96 k-points, spin-polarised): 4.1 min on 16 vCPUs (Intel Xeon).", "r²SCAN+rVV10 single point (20 atoms, 96 k-points, spin-polarised): 98 s on 16 vCPUs (AMD EPYC).", "Together these used 92 vCPU-minutes."]}}